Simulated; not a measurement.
{"title": "Dissociative adsorption, on bare Ge(100), with buckled dimers (p(2×2)): N₂H₄ dissociates at a bond to H", "sort": "dissociative adsorption", "process": "Steps of this sort occur in chemical vapour and atomic layer deposition. These molecules and this surface are one of many combinations that were calculated for comparison, and need not be a working process.", "equation": "N₂H₄ → NHNH₂* + H*", "notation": "A star marks what is bound to the surface.", "surface": "bare Ge(100), with buckled dimers (p(2×2))", "molecules": ["N₂H₄, hydrazine"], "series": [{"series": "on several surfaces: N₂H₄ dissociates at a bond to H", "what_changes": "the surface", "here": "bare Ge(100), with buckled dimers (p(2×2))"}, {"series": "on bare Ge(100), with buckled dimers (p(2×2)): HY dissociates at a bond to H", "what_changes": "the molecule HY", "here": "N₂H₄"}], "method": {"slab": "The slab was cut from the bulk crystal, with 7 atomic layers and an H-capped back. The lowest 2 layers and their H are held. The cell has r²SCAN+rVV10's own lattice constants. The p(2×2) buckling stands in for the real face's closely related c(4×2). For this record DFT relaxed all but the 32 held atoms of the slab's 72 (Ge₅₆H₁₆), in a periodic cell of 11.31 by 11.31 Å at 90° (1.28 nm²) that is 25 Å high.", "dft": "Plane-wave PAW DFT in our DFT code, with a cutoff of 510 eV (around which the plane waves fade out), a 2×2 mesh of k-points shifted from Γ by 0.5 and 0.5 of a step, Gaussian smearing of 0.01 eV and a dipole correction. Each gas is one molecule in a box, at the same cutoff. Structures were converged on r²SCAN+rVV10's own forces, to 0.03 eV/Å unless a doubt says otherwise, by our optimiser, in which a learned potential only chooses the next point. Each energy is then a single point with a search for lower electronic states, magnetic ones included. The values in HSE06-D3(BJ), rev-vdW-DF2 and RPBE are such single points on r²SCAN+rVV10's structures, and not those methods' own minima or saddles. RPBE has no dispersion term, so can put a state that dispersion binds, as it does a large adsorbed molecule, far too high.", "search": "Paths were searched with the potential PET-MAD (PET-MAD-S 1.6, learned from r²SCAN without spin), with D3(BJ) added. From 4 choices of reacting atoms it relaxed 198 poses with the bonds half made, tried to climb from 32 of them to saddles, and drove the bonds from 20 other starts, and found 51 paths, repeats included. The choices were of these sorts: with the molecule's H brought to a Ge atom bonded to three Ge, and its N to a Ge atom bonded to three Ge, across the bond between those; with the molecule's H brought to a Ge atom bonded to three Ge, and its N to a Ge atom bonded to three Ge. A second learned potential made 153 further searches for saddles and relaxed 200 poses of the adsorbed gas. 7 of the lowest paths were then tried in DFT. The record gives one that runs downhill from the gas if there is one, and otherwise the lowest, preferring those without side reactions. Each saddle has a negative curvature in DFT, and was followed down on both sides. A lower path, or another reaction altogether, may exist. Any barrier between the gas and the path's start wasn't searched for in DFT.", "zero_point_terms": "They are harmonic, from the vibrations of 13 atoms at and around the reacting bonds, with all the others held. Each is for r²SCAN+rVV10's own states, and needn't suit a method whose value is between others.", "warnings": "The optimiser's points go through the program's interface for dynamics, which can warn of a trajectory's energy whenever the search jumps to an unrelated structure. A real change of electronic state at a given structure shows against its single point, and is then listed as a doubt."}, "known_errors": ["This sort of step missed our check against measurements. Against 2 measured activation energies of water's and methanol's sticking on Si(001), with zero-point terms added, r²SCAN+rVV10 was off by 0.45 eV on average (123% of their mean size), and too low in each. On the same structures the error was 0.27 eV (74%) in HSE06-D3(BJ), 0.33 eV (92%) in rev-vdW-DF2, 0.15 eV (40%) in RPBE. An apparent activation energy of sticking is only a rough measure of the saddle's energy from the gas. No precursor was checked.", "In 97 random steps of this kind, searched with one potential, a second search with twice the tries found a path more than 0.1 eV lower, or one with no barrier, in 16, where barriers averaged 0.9 eV. Three slower ones hadn't ended, and neither search can find a mechanism that wasn't among its routes.", "On our structures, mostly of non-metals, VASP's single points repeated 133 of r²SCAN+rVV10's barriers to 0.008 eV on average (1% of their mean size), and 159 reaction energies to 0.012 eV (1%). A finer k-mesh moved such values by under 0.01 eV on average (under 1%), and by 0.17 eV at most.", "Energies are electronic ones, extrapolated to no smearing, with no zero-point, thermal or entropy terms and no spin–orbit coupling. They hold for this slab and coverage, and the slab's size wasn't varied for this case."], "reacting_bonds": {"site_and_mechanism": "with the molecule's H brought to a Ge atom bonded to three Ge, and its N to a Ge atom bonded to three Ge", "bonds_to_form": ["H75–Ge52", "N73–Ge53"], "bonds_to_break": ["H75–N73"]}, "outcome": "One saddle was found on the path.", "values": [{"quantity": "barrier", "definition": "The energy of the saddle less that of the path's start.", "eV": {"r²SCAN+rVV10": 1.22, "HSE06-D3(BJ)": 1.39, "rev-vdW-DF2": 1.17, "RPBE": 1.25}, "agreement": "The slab's 3 methods with dispersion span 0.22 eV, or 18% of r²SCAN+rVV10's value.", "zero_point_term_to_add_eV": {"r²SCAN+rVV10": -0.21}}, {"quantity": "saddle's energy from the gas", "definition": "The energy of the saddle less that of the reactants apart. It's negative where the saddle lies below the gas's level.", "eV": {"r²SCAN+rVV10": -0.22, "HSE06-D3(BJ)": 0.02, "rev-vdW-DF2": -0.01, "RPBE": 0.62}, "agreement": "The slab's 3 methods with dispersion lie on both sides of zero, and span 0.24 eV, or 109% of r²SCAN+rVV10's value. RPBE, without dispersion, has the opposite sign to r²SCAN+rVV10.", "zero_point_term_to_add_eV": {"r²SCAN+rVV10": -0.12}}, {"quantity": "reverse barrier", "definition": "The energy of the saddle less that of the path's end.", "eV": {"r²SCAN+rVV10": 0.82, "HSE06-D3(BJ)": 0.9, "rev-vdW-DF2": 0.68, "RPBE": 0.78}, "agreement": "The slab's 3 methods with dispersion span 0.22 eV, or 27% of r²SCAN+rVV10's value.", "zero_point_term_to_add_eV": {"r²SCAN+rVV10": -0.04}}, {"quantity": "adsorption energy", "definition": "The energy of the path's start less that of the reactants apart. It's negative where the gas binds. In that state Ge53–N73 formed already, though none of the step's bonds has parted. Only places near the reacting sites were searched.", "eV": {"r²SCAN+rVV10": -1.44, "HSE06-D3(BJ)": -1.37, "rev-vdW-DF2": -1.17, "RPBE": -0.63}, "agreement": "The slab's 3 methods with dispersion agree on the sign, and span 0.27 eV, or 19% of r²SCAN+rVV10's value. RPBE, without dispersion, has the same sign as r²SCAN+rVV10.", "zero_point_term_to_add_eV": {"r²SCAN+rVV10": 0.09}}, {"quantity": "reaction energy", "definition": "The energy of the path's end less that of the reactants apart. It's negative where the step releases energy. The product is the minimum in which this path ends, and may not be the lowest.", "eV": {"r²SCAN+rVV10": -1.04, "HSE06-D3(BJ)": -0.88, "rev-vdW-DF2": -0.69, "RPBE": -0.16}, "agreement": "The slab's 3 methods with dispersion agree on the sign, and span 0.35 eV, or 34% of r²SCAN+rVV10's value. RPBE, without dispersion, has the same sign as r²SCAN+rVV10.", "zero_point_term_to_add_eV": {"r²SCAN+rVV10": -0.08}}, {"quantity": "reaction energy to the lowest product found", "definition": "The same equation's energy, to the lowest product of a separate search over sites and conformers, which a learned potential proposed and DFT relaxed. No path to that product was calculated. This case's series take this value. Its route or site, before it relaxed: with the molecule's H brought to a Ge atom bonded to three Ge, and its N to a Ge atom bonded to three Ge. In it Ge53 is bonded to H75, Ge46, Ge45 and Ge50; Ge54 is bonded to N73, Ge43, Ge46 and Ge55; N73 is bonded to H76, N74 and Ge54; H75 is bonded to Ge53.", "eV": {"r²SCAN+rVV10": -1.47, "HSE06-D3(BJ)": -1.3, "rev-vdW-DF2": -1.03, "RPBE": -0.43}, "agreement": "The slab's 3 methods with dispersion agree on the sign, and span 0.44 eV, or 30% of r²SCAN+rVV10's value. RPBE, without dispersion, has the same sign as r²SCAN+rVV10."}], "rate_constants": {"about": "log₁₀ of rates in s⁻¹ over one saddle at one site, by harmonic transition-state theory. Each takes its method's energies, and r²SCAN+rVV10's quantum vibrations of the atoms that the zero-point terms cover, with those under 50 cm⁻¹ raised to that. The spread is that of the methods with dispersion. It isn't the whole error, since tunnelling, other paths, anharmonic motion and the other atoms' entropy are left out. None is given where a barrier is too low for the theory, or from a molecule that the method binds by under 3kT. They haven't been checked against measurements, and aren't rates of growth or etching.", "tables": [{"of": "From the gas over the saddle. It's for a free site and an ideal gas at 1 Torr, and holds while adsorbed molecules mostly desorb again. None is given where they would mostly fill the site.", "rates": [{"celsius": 300, "log10_per_second": {"r²SCAN+rVV10": null, "HSE06-D3(BJ)": null, "rev-vdW-DF2": 2.1, "RPBE": -3.4}}, {"celsius": 400, "log10_per_second": {"r²SCAN+rVV10": 3.6, "HSE06-D3(BJ)": 1.8, "rev-vdW-DF2": 2.1, "RPBE": -2.7}, "spread_in_decades": 1.8}]}, {"of": "From the path's start over the saddle. The molecule can desorb instead, so this doesn't rank gases by how readily they react.", "rates": [{"celsius": 100, "log10_per_second": {"r²SCAN+rVV10": -1.7, "HSE06-D3(BJ)": -3.9, "rev-vdW-DF2": -0.9, "RPBE": -2.1}, "spread_in_decades": 3.0}, {"celsius": 200, "log10_per_second": {"r²SCAN+rVV10": 1.3, "HSE06-D3(BJ)": -0.5, "rev-vdW-DF2": 1.9, "RPBE": 0.9}, "spread_in_decades": 2.4}, {"celsius": 300, "log10_per_second": {"r²SCAN+rVV10": 3.2, "HSE06-D3(BJ)": 1.7, "rev-vdW-DF2": 3.7, "RPBE": 2.9}, "spread_in_decades": 2.0}, {"celsius": 400, "log10_per_second": {"r²SCAN+rVV10": 4.5, "HSE06-D3(BJ)": 3.3, "rev-vdW-DF2": 5.0, "RPBE": 4.3}, "spread_in_decades": 1.7}]}, {"of": "Backwards from the path's end over the saddle.", "rates": [{"celsius": 100, "log10_per_second": {"r²SCAN+rVV10": 1.8, "HSE06-D3(BJ)": 0.7, "rev-vdW-DF2": 3.7, "RPBE": 2.3}, "spread_in_decades": 3.0}, {"celsius": 200, "log10_per_second": {"r²SCAN+rVV10": 4.0, "HSE06-D3(BJ)": 3.2, "rev-vdW-DF2": 5.5, "RPBE": 4.5}, "spread_in_decades": 2.3}, {"celsius": 300, "log10_per_second": {"r²SCAN+rVV10": 5.5, "HSE06-D3(BJ)": 4.8, "rev-vdW-DF2": 6.7, "RPBE": 5.9}, "spread_in_decades": 1.9}, {"celsius": 400, "log10_per_second": {"r²SCAN+rVV10": 6.5, "HSE06-D3(BJ)": 5.9, "rev-vdW-DF2": 7.6, "RPBE": 6.8}, "spread_in_decades": 1.7}]}]}, "states": {"about": "All of these are r²SCAN+rVV10's, unless a key names another method. An atom's number is its place in the cell, and a bonded neighbour is any atom within about 1.3 times the sum of the covalent radii, which at a saddle can be a mere contact. Energies count from the surface before the step, with any arriving gas far away. An imaginary wavenumber is from DFT's curvature along a direction that the optimiser's model gave, so its size is a lower limit. Stiff vibrations are the harmonic ones above 1300 cm⁻¹, of the atoms around the reacting bonds alone. Bader's charges are left out where their basins were doubtful, and on a slab with covalent bonds between like atoms, where their signs can mislead. Löwdin's are on another scale, and are too positive by the electrons that their orbitals miss, as their mean shows. A slab's gap and edges are those of the whole thin slab at its k-points, surface states and underside included, so they aren't the material's own. Those points omit Γ, so they can overstate even the slab's gap, and serve only to compare states. Where a molecule has no bound empty level, its LUMO is a state of its box. The dipole is the whole cell's, and is positive where its positive end is on top.", "in_order": [{"state": "the surface before the step", "is": "a minimum", "bonded_neighbours_Å": {"Ge52": "Ge44 2.53, Ge45 2.53, Ge49 2.53", "Ge53": "Ge46 2.44, Ge45 2.44, Ge50 2.53"}, "loewdin_charges_e": {"Ge52": -0.09, "Ge53": 0.2, "mean of all atoms": 0.03}, "gap_eV": {"r²SCAN+rVV10": 0.42, "HSE06-D3(BJ)": 0.76}, "band_edges_from_the_vacuum_eV": {"r²SCAN+rVV10": {"highest_filled": -5.0, "lowest_empty": -4.58}, "HSE06-D3(BJ)": {"highest_filled": -5.1, "lowest_empty": -4.34}}, "dipole_e_Å": -0.15}, {"state": "the arriving gas", "is": "a molecule of N₂H₄", "lengths_Å": {"H75–N73": 1.02}, "stiff_vibrations_per_cm": [1305, 1338, 1673, 1686, 3441, 3453, 3547, 3556], "bonded_neighbours_Å": {"N73": "H76 1.01, H75 1.02, N74 1.43", "H75": "N73 1.02"}, "loewdin_charges_e": {"N73": -0.51, "H75": 0.3, "mean of all atoms": 0.04}, "homo_lumo_gap_eV": {"r²SCAN+rVV10": 5.77, "HSE06-D3(BJ)": 6.32}}, {"state": "the path's start", "is": "a minimum", "energy_eV": -1.44, "lengths_Å": {"H75–Ge52": 3.56, "N73–Ge53": 2.09, "H75–N73": 1.02}, "stiff_vibrations_per_cm": [1469, 1605, 1656, 3406, 3426, 3480, 3499], "bonded_neighbours_Å": {"Ge52": "Ge44 2.52, Ge49 2.52, Ge45 2.53", "Ge53": "N73 2.09, Ge45 2.47, Ge46 2.47, Ge50 2.56", "N73": "H76 1.02, H75 1.02, N74 1.45, Ge53 2.09", "H75": "N73 1.02"}, "loewdin_charges_e": {"Ge52": -0.17, "Ge53": 0.22, "N73": -0.33, "H75": 0.36, "mean of all atoms": 0.03}, "gap_eV": {"r²SCAN+rVV10": 0.5, "HSE06-D3(BJ)": 0.85}, "dipole_e_Å": 0.18}, {"state": "the saddle", "is": "a saddle", "energy_eV": -0.22, "lengths_Å": {"H75–Ge52": 1.7, "N73–Ge53": 1.95, "H75–N73": 1.65}, "angles_deg": {"N73–H75–Ge52": 144, "H75–N73–Ge53": 104}, "imaginary_wavenumber_per_cm": 915, "stiff_vibrations_per_cm": [1384, 1653, 3394, 3468, 3487], "bonded_neighbours_Å": {"Ge52": "H75 1.70, Ge45 2.46, Ge49 2.49, Ge44 2.50", "Ge53": "N73 1.95, Ge45 2.45, Ge46 2.53, Ge50 2.57", "N73": "H76 1.02, N74 1.43, Ge53 1.95", "H75": "Ge52 1.70"}, "loewdin_charges_e": {"Ge52": -0.06, "Ge53": 0.28, "N73": -0.41, "H75": 0.1, "mean of all atoms": 0.03}, "gap_eV": {"r²SCAN+rVV10": 0.51, "HSE06-D3(BJ)": 0.85}, "dipole_e_Å": -0.07}, {"state": "the path's end", "is": "a minimum", "energy_eV": -1.04, "lengths_Å": {"H75–Ge52": 1.54, "N73–Ge53": 1.87, "H75–N73": 4.0}, "stiff_vibrations_per_cm": [1405, 1652, 2064, 3352, 3493, 3518], "bonded_neighbours_Å": {"Ge52": "H75 1.54, Ge44 2.45, Ge45 2.45, Ge49 2.50", "Ge53": "N73 1.87, Ge45 2.47, Ge46 2.49, Ge50 2.57", "N73": "H76 1.01, N74 1.42, Ge53 1.87", "H75": "Ge52 1.54"}, "loewdin_charges_e": {"Ge52": 0.11, "Ge53": 0.36, "N73": -0.5, "H75": 0.0, "mean of all atoms": 0.03}, "gap_eV": {"r²SCAN+rVV10": 0.45, "HSE06-D3(BJ)": 0.8}, "dipole_e_Å": -0.25}]}, "structures": {"about": "Positions in Å of the reacting groups and the atoms that hold them, with the vacuum along +z. The slab is periodic in its plane, so two bonded atoms may be printed a cell apart. The minima and saddles are r²SCAN+rVV10's.", "the path's start": "Ge44 7.12 1.56 14.07; Ge45 9.75 4.24 14.02; Ge46 12.73 7.23 14.03; Ge49 6.36 4.96 14.83; Ge50 8.92 8.04 15.67; Ge52 8.07 3.29 15.65; Ge53 10.68 6.30 15.02; N73 11.26 5.70 16.93; N74 12.36 4.77 17.09; H75 10.45 5.27 17.39; H76 11.49 6.52 17.48; H77 13.15 5.19 16.59; H78 12.12 3.95 16.53", "the saddle": "Ge44 7.13 1.49 14.12; Ge45 9.78 4.33 13.76; Ge46 12.67 7.13 14.20; Ge49 6.29 5.03 14.80; Ge50 8.85 8.00 15.71; Ge52 8.12 3.43 15.35; Ge53 10.56 6.15 15.19; N73 10.47 5.03 16.79; N74 11.43 3.99 16.99; H75 9.13 4.10 16.54; H76 10.37 5.53 17.67; H77 12.34 4.27 16.64; H78 11.13 3.20 16.41", "the path's end": "Ge44 7.03 1.44 13.97; Ge45 9.89 4.34 14.04; Ge46 12.67 7.17 14.08; Ge49 6.22 5.09 14.82; Ge50 8.88 8.08 15.72; Ge52 7.97 3.34 15.20; Ge53 10.69 6.29 15.32; N73 11.19 5.67 17.00; N74 12.37 4.88 17.14; H75 8.15 3.07 16.70; H76 11.19 6.38 17.72; H77 13.11 5.21 16.51; H78 12.15 3.93 16.87"}, "run_times": ["search for the step's paths with the learned potential PET-MAD and D3(BJ) (78 atoms): 1,594 s on 16 vCPUs (Intel Xeon).", "first guesses at the step's saddles with the learned potential PET-MAD and D3(BJ) (78 atoms): 193 s on 16 vCPUs (AMD EPYC).", "searches for saddles and their ends with a learned potential, and not DFT, 3 runs (78 atoms): 14 to 222 s each on one shared H100.", "turning groups about their bonds, with no energies: 2 s on 4 vCPUs (Intel Xeon).", "relaxations with a learned potential, and not DFT, 2 runs (78 atoms): 30 to 44 s each on one shared H100.", "checks of the proposed structures with the learned potential PET-MAD and D3(BJ), 2 runs (78 atoms): 19 to 98 s each on 8 vCPUs (AMD EPYC).", "r²SCAN+rVV10 relaxation in our DFT code, with the learned potential PET-MAD choosing the steps, 9 runs (72 to 78 atoms): 42 to 233 s each on 16 vCPUs (AMD EPYC, Intel Xeon).", "r²SCAN+rVV10 single point in our DFT code, with a search for lower electronic states, 12 runs (72 to 78 atoms): 118 to 586 s each on 16 vCPUs (AMD EPYC, AMD EPYC 9755, Intel Xeon, Intel Xeon Platinum 8488C).", "r²SCAN+rVV10 relaxation of a molecule in our DFT code, with the learned potential PET-MAD choosing the steps (6 atoms): 12 s on 8 vCPUs (AMD EPYC).", "r²SCAN+rVV10 single point of a molecule in our DFT code, with a search for lower electronic states (6 atoms): 12 s on 8 vCPUs (AMD EPYC).", "r²SCAN+rVV10 search for saddles and their ends in our DFT code, with the learned potential PET-MAD choosing the steps (78 atoms): 1,361 s on 16 vCPUs (AMD EPYC).", "search for the lowest product with the learned potential PET-MAD and D3(BJ) (78 atoms): 435 s on 16 vCPUs (AMD EPYC).", "rev-vdW-DF2 single point in our DFT code, with a search for lower electronic states, 2 runs (72 to 78 atoms): 98 to 105 s each on 16 vCPUs (AMD EPYC).", "RPBE single point in our DFT code, with a search for lower electronic states, 2 runs (72 to 78 atoms): 92 to 226 s each on 16 vCPUs (AMD EPYC, Intel Xeon).", "HSE06-D3(BJ) single point in our DFT code, with a search for lower electronic states (78 atoms): 25 s on one H100.", "rev-vdW-DF2 single point of a molecule in our DFT code, with a search for lower electronic states (6 atoms): 9 s on 8 vCPUs (AMD EPYC).", "RPBE single point of a molecule in our DFT code, with a search for lower electronic states (6 atoms): 5 s on 8 vCPUs (AMD EPYC).", "HSE06-D3(BJ) single point of a molecule in our DFT code, with a search for lower electronic states (6 atoms): 11 s on 8 vCPUs (AMD EPYC).", "HSE06-D3(BJ) single point in our DFT code, with a search for lower electronic states (72 atoms): 21 s on one H200.", "rev-vdW-DF2 single points on 3 structures in our DFT code, with a search for lower electronic states (78 atoms): 884 s on 16 vCPUs (Intel Xeon).", "RPBE single points on 3 structures in our DFT code, with a search for lower electronic states (78 atoms): 300 s on 16 vCPUs (AMD EPYC).", "HSE06-D3(BJ) single points on 3 structures in our DFT code, with a search for lower electronic states (78 atoms): 70 s on one H100.", "r²SCAN+rVV10 force constants by finite differences in our DFT code, 4 runs (72 to 78 atoms): 372 to 1,976 s each on 16 vCPUs (AMD EPYC, Intel Xeon).", "r²SCAN+rVV10 force constants by finite differences in our DFT code (6 atoms): 61 s on 8 vCPUs (AMD EPYC)."]}